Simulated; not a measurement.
{"series": "Wet etching of Si(OH)₂–O in the ring Si(OH)₂O(SiH₂O), with 3 further water molecules", "what_changes": "the etchant", "about": "These values are gathered from the members' own records, and the series may have further members that aren't given here. A pair of members is compared in the methods that have both. The methods disagree on it if two put it in opposite orders, each by more than any stated margin, and it's otherwise too close to tell if one is within that margin. Signs are counted likewise. A percentage is null where the mean size is within the margin. Agreement between methods doesn't show that they're right.", "quantities": [{"quantity": "the free-energy barrier at 25 °C, in kJ/mol, as the largest rise from the separate reactants, their complex or an intermediate", "methods_and_checks": ["Each cluster is a free molecule, whose name gives the bond that breaks after a dash, or as atoms 1 and 2 of its SMILES, and one step's rate isn't a film's etch rate. The functionals' values are def2-TZVPD single points by PySCF 2.15.1, in SMD water unless another continuum is named, on B3LYP-D4's structures, which a learned potential proposed, and with B3LYP-D4's vibrations. Any CCSD(T) is Psi4 1.11's DLPNO, with MP2's correction to the basis limit and ωB97M-V's solvation. The separate reactants are the cluster alone, and the etchant with its waters, each at 1 mol/L but for water, which is pure. Every method's barrier is along the path whose top is the lowest found by ωB97M-V, though it may start from a minimum beside that path, and every method's highest free energy is on that same path, which needn't be the lowest by the other methods. These calculations missed their check against measurements. ωB97M-V's barriers are 13 kJ/mol (17%) off on average for molecules in water, and order 49 of 53 clearly different pairs rightly, but its differences are about as far off as the measured ones are large. Against films' etch rates it's 27 kJ/mol (30%) off for Si, Ge and their compounds, and 44 (54%) too low for metals' oxides. It orders only 24 of 35 clear pairs of films rightly, and wrongly makes nitride faster than silica in dilute HF, and Ge slower than Si in H₂O₂.", {"for": ["OH⁻", "H₃O⁺ (hydrolysis)", "water, helped by H₃PO₄", "water, helped by NH₃", "OH⁻ with N(CH₃)₄⁺"], "about": "Water's own path also runs in such a bath, so a barrier above water's doesn't mean that this etchant slows the step."}, {"for": ["H₃O⁺ (hydrolysis)"], "about": "H₃O⁺ has to stay beside the bond, and one of its own few waters attacks, so its barrier is probably higher than in a bath. "}, {"for": ["two HF", "HF with H₃O⁺", "F⁻ with NH₄⁺", "HF₂⁻ with NH₄⁺", "HF with HCl", "HF with H₃PO₄", "H₃PO₄ with H₃O⁺", "OH⁻ with N(CH₃)₄⁺"], "about": "The etchant's parts start together, and the cost of bringing them together from a dilute bath is left out."}], "members": [{"member": "water", "note": "Associative. Its record lists a doubt.", "ωB97M-V": 30.6, "PBE0-D3(BJ)": 26.3, "r²SCAN-D4": 20.6, "LC-ωPBE-D3(BJ)": 31.9, "CCSD(T)": 39.2, "ωB97M-V in C-PCM": 43.0}, {"member": "OH⁻", "note": "Associative.", "ωB97M-V": 40.8, "PBE0-D3(BJ)": 43.8, "r²SCAN-D4": 38.7, "LC-ωPBE-D3(BJ)": 40.3, "CCSD(T)": 47.1, "ωB97M-V in C-PCM": 45.3}, {"member": "H₃O⁺ (hydrolysis)", "note": "Associative.", "PBE0-D3(BJ)": 48.0, "r²SCAN-D4": 45.9, "LC-ωPBE-D3(BJ)": 52.3, "CCSD(T)": 54.5, "ωB97M-V in C-PCM": 53.7}, {"member": "HF", "note": "Associative.", "ωB97M-V": 29.8, "PBE0-D3(BJ)": 31.1, "r²SCAN-D4": 23.8, "LC-ωPBE-D3(BJ)": 33.4, "CCSD(T)": 36.7, "ωB97M-V in C-PCM": 33.8}, {"member": "F⁻", "note": "Associative.", "ωB97M-V": 23.4, "PBE0-D3(BJ)": 25.9, "r²SCAN-D4": 16.7, "LC-ωPBE-D3(BJ)": 31.3, "CCSD(T)": 28.6, "ωB97M-V in C-PCM": 19.3}, {"member": "HF₂⁻", "note": "Associative.", "ωB97M-V": 28.7, "PBE0-D3(BJ)": 28.2, "r²SCAN-D4": 17.7, "LC-ωPBE-D3(BJ)": 36.5, "CCSD(T)": 38.8, "ωB97M-V in C-PCM": 25.3}, {"member": "two HF", "note": "Associative. Its zero leaves out the coming together of HF and HF from a dilute bath, whose free energy is +4 kJ/mol by ωB97M-V at 1 mol/L, from three waters round each.", "ωB97M-V": 32.6, "PBE0-D3(BJ)": 35.2, "r²SCAN-D4": 25.5, "LC-ωPBE-D3(BJ)": 35.7, "CCSD(T)": 42.0, "ωB97M-V in C-PCM": 41.1}, {"member": "H₂F₃⁻", "note": "Associative.", "ωB97M-V": 23.2, "PBE0-D3(BJ)": 24.8, "r²SCAN-D4": 18.3, "LC-ωPBE-D3(BJ)": 30.3, "ωB97M-V in C-PCM": 29.7}, {"member": "HF with H₃O⁺", "note": "Associative. Its zero leaves out the coming together of HF and H₃O⁺ from a dilute bath, whose free energy is +21 kJ/mol by ωB97M-V at 1 mol/L, from three waters round each.", "ωB97M-V": 35.9, "PBE0-D3(BJ)": 36.1, "r²SCAN-D4": 32.4, "LC-ωPBE-D3(BJ)": 38.6, "CCSD(T)": 42.4}, {"member": "F⁻ with NH₄⁺", "note": "Associative. Its zero leaves out the coming together of F⁻ and NH₄⁺ from a dilute bath, whose free energy is −6 kJ/mol by ωB97M-V at 1 mol/L, from three waters round each.", "ωB97M-V": 31.1, "PBE0-D3(BJ)": 31.9, "r²SCAN-D4": 23.9, "LC-ωPBE-D3(BJ)": 38.2, "ωB97M-V in C-PCM": 24.5}, {"member": "HF₂⁻ with NH₄⁺", "note": "Associative. Its zero leaves out the coming together of HF₂⁻ and NH₄⁺ from a dilute bath, whose free energy is +11 kJ/mol by ωB97M-V at 1 mol/L, from three waters round each.", "ωB97M-V": 23.0, "PBE0-D3(BJ)": 27.3, "r²SCAN-D4": 17.2, "LC-ωPBE-D3(BJ)": 29.2, "ωB97M-V in C-PCM": 26.2}, {"member": "HF with HCl", "note": "Associative. Its zero leaves out the coming together of Cl⁻, H₃O⁺ and HF from a dilute bath, whose free energy is +45 kJ/mol by ωB97M-V at 1 mol/L, from three waters round each. Its record lists a doubt.", "ωB97M-V": 27.4, "PBE0-D3(BJ)": 29.3, "r²SCAN-D4": 23.6, "LC-ωPBE-D3(BJ)": 31.3, "CCSD(T)": 29.9, "ωB97M-V in C-PCM": 29.9}, {"member": "HF with H₃PO₄", "note": "Associative. Its zero leaves out the coming together of HF and H₃PO₄ from a dilute bath, whose free energy is +3 kJ/mol by ωB97M-V at 1 mol/L, from three waters round each. Its record lists a doubt.", "ωB97M-V": 22.3, "PBE0-D3(BJ)": 21.3, "r²SCAN-D4": 13.6, "LC-ωPBE-D3(BJ)": 22.4, "ωB97M-V in C-PCM": 22.9}, {"member": "H₃PO₄", "note": "Associative. Its record lists a doubt.", "ωB97M-V": 23.8, "PBE0-D3(BJ)": 21.1, "r²SCAN-D4": 17.2, "LC-ωPBE-D3(BJ)": 25.3, "ωB97M-V in C-PCM": 25.7}, {"member": "H₂PO₄⁻", "note": "Associative.", "ωB97M-V": 10.3, "PBE0-D3(BJ)": 10.0, "r²SCAN-D4": 9.4, "LC-ωPBE-D3(BJ)": 10.0, "ωB97M-V in C-PCM": 5.5}, {"member": "H₃PO₄ with H₃O⁺", "note": "Associative. Its zero leaves out the coming together of H₃PO₄ and H₃O⁺ from a dilute bath, whose free energy is +10 kJ/mol by ωB97M-V at 1 mol/L, from three waters round each.", "ωB97M-V": 38.8, "PBE0-D3(BJ)": 34.4, "r²SCAN-D4": 34.5, "LC-ωPBE-D3(BJ)": 42.7, "ωB97M-V in C-PCM": 44.9}, {"member": "water, helped by H₃PO₄", "note": "Associative.", "ωB97M-V": 32.6, "PBE0-D3(BJ)": 34.5, "r²SCAN-D4": 32.5, "LC-ωPBE-D3(BJ)": 37.2, "ωB97M-V in C-PCM": 29.5}, {"member": "water, helped by NH₃", "note": "Associative.", "ωB97M-V": 22.5, "PBE0-D3(BJ)": 24.6, "LC-ωPBE-D3(BJ)": 26.2, "ωB97M-V in C-PCM": 23.5}, {"member": "OH⁻ with N(CH₃)₄⁺", "note": "Associative. Its zero leaves out the coming together of C₄H₁₂N⁺ and OH⁻ from a dilute bath, whose free energy is +6 kJ/mol by ωB97M-V at 1 mol/L, from three waters round each.", "ωB97M-V": 37.3, "PBE0-D3(BJ)": 36.8, "r²SCAN-D4": 30.0, "LC-ωPBE-D3(BJ)": 31.9, "ωB97M-V in C-PCM": 40.5}, {"member": "HO₂⁻, keeping its O–O bond", "note": "Associative. Its record lists a doubt.", "ωB97M-V": 35.4, "PBE0-D3(BJ)": 37.8, "r²SCAN-D4": 31.4, "LC-ωPBE-D3(BJ)": 35.9, "CCSD(T)": 39.5, "ωB97M-V in C-PCM": 35.8}]}, {"quantity": "the path's highest free energy above the separate reactants at 25 °C, in kJ/mol", "methods_and_checks": ["Each cluster is a free molecule, whose name gives the bond that breaks after a dash, or as atoms 1 and 2 of its SMILES, and one step's rate isn't a film's etch rate. The functionals' values are def2-TZVPD single points by PySCF 2.15.1, in SMD water unless another continuum is named, on B3LYP-D4's structures, which a learned potential proposed, and with B3LYP-D4's vibrations. Any CCSD(T) is Psi4 1.11's DLPNO, with MP2's correction to the basis limit and ωB97M-V's solvation. The separate reactants are the cluster alone, and the etchant with its waters, each at 1 mol/L but for water, which is pure. Every method's barrier is along the path whose top is the lowest found by ωB97M-V, though it may start from a minimum beside that path, and every method's highest free energy is on that same path, which needn't be the lowest by the other methods. These calculations missed their check against measurements. ωB97M-V's barriers are 13 kJ/mol (17%) off on average for molecules in water, and order 49 of 53 clearly different pairs rightly, but its differences are about as far off as the measured ones are large. Against films' etch rates it's 27 kJ/mol (30%) off for Si, Ge and their compounds, and 44 (54%) too low for metals' oxides. It orders only 24 of 35 clear pairs of films rightly, and wrongly makes nitride faster than silica in dilute HF, and Ge slower than Si in H₂O₂.", {"for": ["OH⁻", "H₃O⁺ (hydrolysis)", "water, helped by H₃PO₄", "water, helped by NH₃", "OH⁻ with N(CH₃)₄⁺"], "about": "Water's own path also runs in such a bath, so a barrier above water's doesn't mean that this etchant slows the step."}, {"for": ["H₃O⁺ (hydrolysis)"], "about": "H₃O⁺ has to stay beside the bond, and one of its own few waters attacks, so its barrier is probably higher than in a bath. "}, {"for": ["two HF", "HF with H₃O⁺", "F⁻ with NH₄⁺", "HF₂⁻ with NH₄⁺", "HF with HCl", "HF with H₃PO₄", "H₃PO₄ with H₃O⁺", "OH⁻ with N(CH₃)₄⁺"], "about": "The etchant's parts start together, and the cost of bringing them together from a dilute bath is left out."}], "members": [{"member": "water", "ωB97M-V": 30.6, "PBE0-D3(BJ)": 26.3, "r²SCAN-D4": 18.3, "LC-ωPBE-D3(BJ)": 31.9, "CCSD(T)": 39.2, "ωB97M-V in C-PCM": 43.0}, {"member": "OH⁻", "ωB97M-V": 10.4, "PBE0-D3(BJ)": 11.6, "r²SCAN-D4": 3.2, "LC-ωPBE-D3(BJ)": 15.6, "CCSD(T)": 17.1, "ωB97M-V in C-PCM": 11.2}, {"member": "H₃O⁺ (hydrolysis)", "PBE0-D3(BJ)": 48.0, "r²SCAN-D4": 45.9, "LC-ωPBE-D3(BJ)": 52.3, "CCSD(T)": 54.5, "ωB97M-V in C-PCM": 53.7}, {"member": "HF", "ωB97M-V": 29.8, "PBE0-D3(BJ)": 31.1, "r²SCAN-D4": 23.8, "LC-ωPBE-D3(BJ)": 33.4, "CCSD(T)": 36.7, "ωB97M-V in C-PCM": 33.8}, {"member": "F⁻", "ωB97M-V": 23.4, "PBE0-D3(BJ)": 25.9, "r²SCAN-D4": 15.9, "LC-ωPBE-D3(BJ)": 31.3, "CCSD(T)": 28.6, "ωB97M-V in C-PCM": 19.3}, {"member": "HF₂⁻", "ωB97M-V": 28.7, "PBE0-D3(BJ)": 28.2, "r²SCAN-D4": 17.7, "LC-ωPBE-D3(BJ)": 36.5, "CCSD(T)": 38.8, "ωB97M-V in C-PCM": 25.3}, {"member": "two HF", "ωB97M-V": 32.6, "PBE0-D3(BJ)": 35.2, "r²SCAN-D4": 25.5, "LC-ωPBE-D3(BJ)": 35.7, "CCSD(T)": 42.0, "ωB97M-V in C-PCM": 41.1}, {"member": "H₂F₃⁻", "ωB97M-V": 23.2, "PBE0-D3(BJ)": 24.8, "r²SCAN-D4": 13.4, "LC-ωPBE-D3(BJ)": 30.3, "ωB97M-V in C-PCM": 29.7}, {"member": "HF with H₃O⁺", "ωB97M-V": 35.9, "PBE0-D3(BJ)": 36.1, "r²SCAN-D4": 32.4, "LC-ωPBE-D3(BJ)": 38.6, "CCSD(T)": 42.4}, {"member": "F⁻ with NH₄⁺", "ωB97M-V": 31.1, "PBE0-D3(BJ)": 31.9, "r²SCAN-D4": 23.9, "LC-ωPBE-D3(BJ)": 38.2, "ωB97M-V in C-PCM": 24.5}, {"member": "HF₂⁻ with NH₄⁺", "ωB97M-V": 23.0, "PBE0-D3(BJ)": 27.3, "r²SCAN-D4": 17.2, "LC-ωPBE-D3(BJ)": 29.2, "ωB97M-V in C-PCM": 26.2}, {"member": "HF with HCl", "ωB97M-V": 27.4, "PBE0-D3(BJ)": 29.3, "r²SCAN-D4": 23.6, "LC-ωPBE-D3(BJ)": 31.3, "CCSD(T)": 29.9, "ωB97M-V in C-PCM": 29.9}, {"member": "HF with H₃PO₄", "ωB97M-V": 22.3, "PBE0-D3(BJ)": 21.3, "r²SCAN-D4": 13.6, "LC-ωPBE-D3(BJ)": 22.4, "ωB97M-V in C-PCM": 22.9}, {"member": "H₃PO₄", "ωB97M-V": 23.8, "PBE0-D3(BJ)": 21.1, "r²SCAN-D4": 17.2, "LC-ωPBE-D3(BJ)": 25.3, "ωB97M-V in C-PCM": 16.6}, {"member": "H₂PO₄⁻", "ωB97M-V": 5.1, "PBE0-D3(BJ)": 2.8, "r²SCAN-D4": -0.6, "LC-ωPBE-D3(BJ)": 5.1, "ωB97M-V in C-PCM": -3.6}, {"member": "H₃PO₄ with H₃O⁺", "ωB97M-V": 38.8, "PBE0-D3(BJ)": 34.4, "r²SCAN-D4": 34.5, "LC-ωPBE-D3(BJ)": 42.7, "ωB97M-V in C-PCM": 44.9}, {"member": "water, helped by H₃PO₄", "ωB97M-V": 32.6, "PBE0-D3(BJ)": 34.3, "r²SCAN-D4": 28.2, "LC-ωPBE-D3(BJ)": 37.2, "ωB97M-V in C-PCM": 29.5}, {"member": "water, helped by NH₃", "ωB97M-V": 22.5, "PBE0-D3(BJ)": 22.6, "LC-ωPBE-D3(BJ)": 26.2, "ωB97M-V in C-PCM": 23.5}, {"member": "OH⁻ with N(CH₃)₄⁺", "ωB97M-V": 2.0, "PBE0-D3(BJ)": 0.2, "r²SCAN-D4": -7.5, "LC-ωPBE-D3(BJ)": 0.7, "ωB97M-V in C-PCM": -2.1}, {"member": "HO₂⁻, keeping its O–O bond", "ωB97M-V": 25.1, "PBE0-D3(BJ)": 22.6, "r²SCAN-D4": 14.4, "LC-ωPBE-D3(BJ)": 30.0, "CCSD(T)": 31.5, "ωB97M-V in C-PCM": 16.3}]}, {"quantity": "the free energy of the whole reaction with the neutral reagent, between separate molecules with no explicit water at 25 °C, in kJ/mol", "methods_and_checks": ["Each cluster is a free molecule, whose name gives the bond that breaks after a dash, or as atoms 1 and 2 of its SMILES, and one step's rate isn't a film's etch rate. The functionals' values are def2-TZVPD single points by PySCF 2.15.1, in SMD water unless another continuum is named, on B3LYP-D4's structures, which a learned potential proposed, and with B3LYP-D4's vibrations. Any CCSD(T) is Psi4 1.11's DLPNO, with MP2's correction to the basis limit and ωB97M-V's solvation. The separate reactants are the cluster alone, and the etchant with its waters, each at 1 mol/L but for water, which is pure.", "Against eight measured equilibria, ωB97M-V's net reactions are 28 kJ/mol (109%) too favourable for the four in which HF replaces a borate's OH, and 6 (47%) off on average for the rest.", {"for": ["HF"], "about": "Against the NBS tables (Wagman et al., J. Phys. Chem. Ref. Data 11, Suppl. 2, 1982), ωB97M-V in SMD hydrates a lone HF 14 kJ/mol (43%) too weakly, and a water 4 kJ/mol (16%) too strongly, which by itself makes the side with HF too high."}], "members": [{"member": "water", "ωB97M-V": -83.4, "PBE0-D3(BJ)": -82.4, "r²SCAN-D4": -86.9, "LC-ωPBE-D3(BJ)": -82.0, "CCSD(T)": -84.0, "ωB97M-V in C-PCM": -86.4}, {"member": "HF", "ωB97M-V": -117.2, "PBE0-D3(BJ)": -114.9, "r²SCAN-D4": -122.8, "LC-ωPBE-D3(BJ)": -114.6, "CCSD(T)": -118.9, "ωB97M-V in C-PCM": -117.9}, {"member": "H₃PO₄", "ωB97M-V": -82.8, "PBE0-D3(BJ)": -84.9, "r²SCAN-D4": -86.8, "LC-ωPBE-D3(BJ)": -85.6, "CCSD(T)": -84.5, "ωB97M-V in C-PCM": -85.7}], "agreement": {"margin": 4.0, "all methods": {"on_each_member's_sign": {"agree": 3, "disagree": 0}, "on_each_pair's_order": {"agree": 2, "disagree": 0, "too_close_to_tell": 1}}, "PBE0-D3(BJ) against ωB97M-V": {"on_each_member's_sign": {"agree": 3, "disagree": 0}, "on_each_pair's_order": {"agree": 2, "disagree": 0, "too_close_to_tell": 1}, "mean_difference": 0.4, "mean_absolute_difference_as_percent_of_the_mean_size": 1.9, "mean_absolute_difference_in_changes_between_members_as_percent_of_their_mean_size": 12.8}, "r²SCAN-D4 against ωB97M-V": {"on_each_member's_sign": {"agree": 3, "disagree": 0}, "on_each_pair's_order": {"agree": 2, "disagree": 0, "too_close_to_tell": 1}, "mean_difference": -4.37, "mean_absolute_difference_as_percent_of_the_mean_size": 4.6, "mean_absolute_difference_in_changes_between_members_as_percent_of_their_mean_size": 6.1}, "LC-ωPBE-D3(BJ) against ωB97M-V": {"on_each_member's_sign": {"agree": 3, "disagree": 0}, "on_each_pair's_order": {"agree": 2, "disagree": 0, "too_close_to_tell": 1}, "mean_difference": 0.4, "mean_absolute_difference_as_percent_of_the_mean_size": 2.4, "mean_absolute_difference_in_changes_between_members_as_percent_of_their_mean_size": 15.7}, "CCSD(T) against ωB97M-V": {"on_each_member's_sign": {"agree": 3, "disagree": 0}, "on_each_pair's_order": {"agree": 2, "disagree": 0, "too_close_to_tell": 1}, "mean_difference": -1.33, "mean_absolute_difference_as_percent_of_the_mean_size": 1.4, "mean_absolute_difference_in_changes_between_members_as_percent_of_their_mean_size": 3.2}, "ωB97M-V in C-PCM against ωB97M-V": {"on_each_member's_sign": {"agree": 3, "disagree": 0}, "on_each_pair's_order": {"agree": 2, "disagree": 0, "too_close_to_tell": 1}, "mean_difference": -2.2, "mean_absolute_difference_as_percent_of_the_mean_size": 2.3, "mean_absolute_difference_in_changes_between_members_as_percent_of_their_mean_size": 6.7}}}]}